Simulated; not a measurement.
{"formula": "La3CuAg2", "space_group": "P4/mmm", "property": "electric field gradients and quadrupole couplings", "method": {"name": "r²SCAN", "program": "dft", "known_error": "In our tests on 74 crystals, 83 quadrupole couplings of various elements lay typically 10% from the measured ones, and within 25% four times in five, though small ones can be far off."}, "notes": ["The gradients are for atoms at rest. Vzz is the tensor's principal value of largest size. A coupling is the size of eQVzz/h, for the isotope's tabulated quadrupole moment Q (Stone, IAEA, INDC(NDS)-0833, 2021). A site's number counts its element's sites in the structure's order."], "caution": "Some of these results are doubtful; see the notes after them.", "structure": {"cell": {"a": 3.748, "c": 11.341}, "sites": [["La", "1a", 0, 0, 0], ["La", "2g", 0, 0, 0.3464], ["Cu", "1d", 0.5, 0.5, 0.5], ["Ag", "2h", 0.5, 0.5, 0.1722]], "relaxed_in": "r²SCAN", "starting_structure": "a calculated one from the Alexandria database"}, "values": {"sites": {"La1": {"Vzz_1e21_V_per_m2": -4.02, "asymmetry": 0.0, "isotope": "139La", "quadrupole_coupling_size_MHz": 20.0, "highest_NQR_line_MHz": 4.29}, "La2": {"Vzz_1e21_V_per_m2": 2.67, "asymmetry": 0.0, "isotope": "139La", "quadrupole_coupling_size_MHz": 13.3, "highest_NQR_line_MHz": 2.85}, "Cu": {"Vzz_1e21_V_per_m2": 0.35, "asymmetry": 0.0, "Vzz_axis": "along c", "isotope": "63Cu", "quadrupole_coupling_size_MHz": 1.87, "highest_NQR_line_MHz": 0.933}, "Ag": {"Vzz_1e21_V_per_m2": -0.38, "asymmetry": 0.0}}}, "ground_state": {"method": "r²SCAN", "program": "dft", "energy_above_hull_meV_per_atom": 24, "magnetic_order": "none"}, "notes_on_the_results": {"notes": ["By Löwdin's projections, Cu's d orbitals hold 9.69 electrons, and dxy + dx²−y² − (dxz + dyz)/2 − dz² is −0.01, with z along the axis of Vzz. These counts move charge from anions to cations, so they compare only between sites with like neighbours, and to about 0.03 electron. A positive imbalance makes Vzz more positive, but uneven p orbitals, which aren't counted, often outweigh it.", "At La1, La2 and Ag, a coarser mesh of k-points may change the gradient by up to a quarter, or by 0.04 × 10²¹ V/m² where it is small."]}, "run_times": {"this_property": ["r²SCAN single point with electric field gradients (6 atoms, 2,420 k-points): 13 s on 16 vCPUs (AMD EPYC).", "r²SCAN single point with electric field gradients (6 atoms, 1,152 k-points): 28 s on 4 vCPUs (AMD EPYC).", "r²SCAN single point (6 atoms, 588 k-points): 21 s on 4 vCPUs (AMD EPYC).", "Together these used 6.7 vCPU-minutes."]}}